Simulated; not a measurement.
{"property": "hyperfine couplings of a paramagnetic defect, as ESR and ENDOR would see them", "host": "monoclinic HfO₂", "formula": "HfO2", "defect": "C on a site of O next to a vacancy of O", "symbol": "C_O–v_O", "charge": -1, "spin_S": "1/2", "lies_on": "site 1 of O's 2 kinds (4 Hf at a mean 2.20 Å in the crystal) and site 2 of O's 2 kinds (3 Hf at a mean 2.08 Å in the crystal)", "method": "Every coupling is calculated by DFT, and not measured, in the plane-wave PAW program VASP 6.6.1 (a patched build), with the tensors as in Szász, Hornos, Marsman and Gali (Phys. Rev. B 88, 075202). Each is under its method's name: the screened hybrid HSE06; DD-PBE0, an unscreened hybrid with a share of 1/ε∞ = 0.22 of exact exchange (with ε∞ from r²SCAN in our DFT code); the meta-GGA r²SCAN; or the GGA PBEsol. With less exact exchange a trapped carrier tends to spread further. The cell has 144 sites, on r²SCAN's lattice from our DFT code, with the Γ point alone, a cutoff of 400 eV and the PAW files C, Hf_sv and O. The starting structure and the spin came from an earlier search over sites, shapes and spins, in r²SCAN and HSE06 in our DFT code. HSE06 relaxed it at that spin, aiming at forces under 0.05 eV/Å. Each method was then made self-consistent at that one structure and spin, from HSE06's orbitals. The contact term includes VASP's perturbative term for the core's polarisation at C and O, which VASP finds with a GGA's potential in every method. It leaves out the frozen core's polarisation at Hf. No quadrupole coupling is given for Hf, as the field gradient there depends too much on the PAW file or on spin–orbit coupling. The calculation is scalar-relativistic, with no spin–orbit coupling, and so has no g shift and no orbital term. It has no vibrations either. Nuclear spins, moments and abundances are from EasySpin's table, after Stone (IAEA INDC(NDS)-0658 and 0650).", "lab_check": "Couplings of a host's own d metal, or of a guest like it, with spin in its d shell are hardly checked, and may be as poor as those of other transition metals. For transition-metal guests' own nuclei, the method missed its check against 28 measured couplings: HSE06's median error in a coupling's size was 39%, with 8 within 30%. DD-PBE0's was 39%, r²SCAN's 51% and PBEsol's 48%. Even the 16 d³ and d⁵ ions of V to Fe, which have little orbital moment, were all too small in size in HSE06, by 30 to 57%. The 5 d⁷ and d⁸ ions of Co, Ni and Cu, whose orbital term is left out, were all too large, by 15 to 216%. For nuclei other than transition-metal guests' own, the method passed its check against 73 measured couplings of 45 centres: HSE06's median error in a coupling's size was 7%, with 65 within 30%. DD-PBE0's was 7%, r²SCAN's 10% and PBEsol's 19%. HSE06's median error in 16 measured quadrupole couplings' sizes was 8%, and 58 of 71 centres had the point group of their source's model. Signs weren't checked, and many of the measured values were read from abstracts or from others' tables. Another 8 measured centres have no finished calculation.", "known_error": "In tests in HSE06 on a few centres, the largest coupling of the atom with the most spin changed by up to 7% in a cell twice as large (5 centres, in SiC, AlN, Si₃N₄ and HfO₂), by up to 3% with a higher cutoff and finer grids (9 centres), and by under 1% when relaxed further (10). In the first two of those tests, weaker couplings changed by up to 11% and 6%. All of those were at the Γ point. For five more centres in smaller cells of InGaZnO₄, In₂O₃ and ZnO, three of them at a mean-value point, the higher cutoff and finer grids changed none by over 4%. In narrower gaps the spin reaches further, and the errors are larger: for Se⁺ in Si, in PBEsol, 512 sites on a mesh changed the nearest Si's coupling by about 20%, and a weaker one by over a factor of two. Each PAW file was tested on a few small radicals or free ions, against all-electron X2C in PySCF in the same functional, with the coupling's operator by our own code. Each isotope below has VASP's error in a for the worst test with s-like spin, and for the worst with pure p or d spin, whose a comes from polarisation alone, where there was such a test. Those errors are percentages of the all-electron HSE06 value, and a positive one lies on the side away from zero. With p or d spin, much of r²SCAN's and PBEsol's difference from HSE06 in a is this error in the core's treatment, so b and the atoms' spins compare the functionals more fairly. The field gradients weren't tested in that way. Quadrupole couplings of B, Zn, Ga, Ge and In may be somewhat off. Searching 61 defects again, with three times the random moves, found a lower state at 7 of their 183 stable charges (4%).", "definitions": "Couplings are for H = S·A·I, with the state's whole spin S, and include the sign of the isotope's magnetic moment. The isotropic part a is the contact term. The axial part b is half of the dipolar principal value of largest size, so an axial tensor has a + 2b along its axis and a − b across it. At g = 2, 28.0 MHz splits a line by 1 mT. Vzz is the electric field gradient's principal value of largest size, and η is |Vxx − Vyy|/|Vzz|. In the methods other than HSE06, b and Vzz are from the principal values whose axes lie nearest to HSE06's. An atom's spin is the net spin, in electrons, of all the space that is nearer to it than to any other atom, so a vacancy's is shared among its neighbours. The parts by angular momentum are those within its PAW sphere, which misses much of a diffuse orbital and can take in some of a neighbour's. Places are in Å from the defect's middle. They and the axes are in the Cartesian frame of the primitive cell below. A small v is a vacancy.", "notes": ["Spin lies in the d shell of Hf. Except in high-spin d⁵ and octahedral d³, the missing orbital term can change its couplings by up to a factor of three, or even their sign."], "structure_in_HSE06": {"in_words": "One C lies on a 4-fold site of O, with 4 Hf at 2.09 to 2.17 Å and 1 O at 2.68 Å. A 3-fold site of O is empty, 2.32 Å from the C.", "atoms_as_element_x_y_z_spin": ["C 1.06 0.23 0.42 0.06", "Hf -0.29 -0.89 1.55 0.15", "Hf 0.20 1.35 -1.16 0.15", "Hf -2.85 -1.35 -0.69 0.33", "Hf 2.23 -1.22 -0.65 0.00", "Hf 1.84 1.66 1.85 0.02", "O -2.04 -1.96 1.12 0.05", "O -0.69 0.51 -2.91 0.04", "O 0.76 2.89 0.24 0.00", "O 1.73 0.18 -2.23 0.00", "O -1.57 -2.74 -1.43 0.02", "O -1.64 2.31 -1.35 0.04", "O 0.80 0.16 3.18 0.00", "O 0.75 -2.53 0.33 0.01", "O -1.54 0.59 2.23 0.03", "O -3.45 0.14 -2.08 0.01"]}, "spin_on_all_atoms_by_element": {"HSE06": {"C": 0.06, "Hf": 0.67, "O": 0.28}, "DD-PBE0": {"C": 0.06, "Hf": 0.66, "O": 0.28}, "r²SCAN": {"C": 0.06, "Hf": 0.66, "O": 0.28}, "PBEsol": {"C": 0.06, "Hf": 0.65, "O": 0.29}}, "isotopes": {"¹³C": {"I": "1/2", "γ/2π_MHz/T": 10.708, "natural_abundance_percent": 1.07, "tests_on_radicals": {"with s-like spin": {"all_electron_a_in_HSE06_MHz": 288, "VASP's_error_percent": {"HSE06": 1, "r²SCAN": 9, "PBEsol": 5}}, "with pure p spin": {"all_electron_a_in_HSE06_MHz": 83.2, "VASP's_error_percent": {"HSE06": 5, "r²SCAN": 40, "PBEsol": 19}}, "VASP's_error_in_b_in_HSE06_percent": 3}}, "¹⁷⁷Hf": {"I": "7/2", "γ/2π_MHz/T": 1.728, "Q_barn": 3.37, "natural_abundance_percent": 18.6, "tests_on_radicals": {"with pure d spin": "none", "with s-like spin": {"all_electron_a_in_HSE06_MHz": 511, "VASP's_error_percent": {"HSE06": 10, "r²SCAN": 10, "PBEsol": 12}}, "VASP's_error_in_b_in_HSE06_percent": -7}}, "¹⁷O": {"I": "5/2", "γ/2π_MHz/T": -5.774, "Q_barn": -0.0256, "natural_abundance_percent": 0.038, "tests_on_radicals": {"with s-like spin": {"all_electron_a_in_HSE06_MHz": -275, "VASP's_error_percent": {"HSE06": 3, "r²SCAN": 15, "PBEsol": 6}}, "with pure p spin": {"all_electron_a_in_HSE06_MHz": -58.8, "VASP's_error_percent": {"HSE06": 5, "r²SCAN": 69, "PBEsol": 19}}, "VASP's_error_in_b_in_HSE06_percent": 2}}}, "about_the_shells": "No symmetry was imposed on the runs. The approximate point group has those of the crystal's operations that keep the nearby atoms within 0.07 Å (0.2 Å in a flexible network, if its bonds match), and the main spins and their couplings within 15%, in HSE06 or on a mesh if one was run. Spins and tensors are averaged over it, since the supercell and its k-point often have less symmetry than the defect. Where they split like nuclei by more than that, the group found is too low. A shell is the nuclei of one element that lie about as far from the defect's middle and whose principal values match within about 5% of the largest, by symmetry or by chance. Its values are their mean, and its place, neighbours and axis are those of one of them. Only the defect's own atoms, those with the most spin and the most strongly coupled are given, and none that lies nearly as close to the defect's image in the next cell. The values are for one frozen structure, whose spin can be gathered on fewer atoms than ESR finds. A real centre that hops or tunnels between like distortions shows their average, and one on another of the host's sites may differ.", "approximate_point_group": "C1", "shells": [{"nucleus": "¹³C", "count": 1, "role": "the defect's own", "place_Å": "1.06 0.23 0.42", "from_the_nearest_atom_with_the_most_spin_Å": 4.36, "neighbours": "4 Hf at 2.09 to 2.17 Å", "spin_on_each_atom": {"HSE06": 0.058, "DD-PBE0": 0.058, "r²SCAN": 0.059, "PBEsol": 0.058}, "spin_in_its_sphere_in_HSE06": {"s": 0.002, "p": 0.017}, "isotropic_a_MHz": {"HSE06": 7.31, "DD-PBE0": 7.45, "r²SCAN": 11.5, "PBEsol": 6.59}, "core's_part_of_a_in_HSE06_MHz": -3.52, "axial_b_MHz": {"HSE06": 4.33, "DD-PBE0": 4.34, "r²SCAN": 4.53, "PBEsol": 3.91}, "principal_values_in_HSE06_MHz": [16.0, 3.47, 2.49], "axis_of_b_in_HSE06": "0.77 0.26 0.58"}, {"nucleus": "¹⁷⁷Hf", "count": 1, "role": "the one with the most spin in HSE06", "place_Å": "-2.85 -1.35 -0.69", "neighbours": "6 O at 2.03 to 2.24 Å", "spin_on_each_atom": {"HSE06": 0.325, "DD-PBE0": 0.322, "r²SCAN": 0.323, "PBEsol": 0.297}, "spin_in_its_sphere_in_HSE06": {"s": 0.007, "p": 0.009, "d": 0.138}, "isotropic_a_MHz": {"HSE06": 222, "DD-PBE0": 222, "r²SCAN": 226, "PBEsol": 219}, "axial_b_MHz": {"HSE06": 14.5, "DD-PBE0": 14.6, "r²SCAN": 13.6, "PBEsol": 14.1}, "principal_values_in_HSE06_MHz": [251, 211, 205], "axis_of_b_in_HSE06": "0.78 0.63 0.03"}, {"nucleus": "¹⁷⁷Hf", "count": 1, "place_Å": "1.84 1.66 1.85", "from_the_nearest_atom_with_the_most_spin_Å": 6.12, "neighbours": "6 O at 2.09 to 2.29 Å and 1 C at 2.17 Å", "spin_on_each_atom": {"HSE06": 0.015, "DD-PBE0": 0.015, "r²SCAN": 0.017, "PBEsol": 0.016}, "spin_in_its_sphere_in_HSE06": {"s": 0.001, "p": 0.001, "d": 0.012}, "isotropic_a_MHz": {"HSE06": 28.3, "DD-PBE0": 28.6, "r²SCAN": 29.3, "PBEsol": 28.2}, "axial_b_MHz": {"HSE06": 1.34, "DD-PBE0": 1.37, "r²SCAN": 1.37, "PBEsol": 1.39}, "principal_values_in_HSE06_MHz": [30.9, 27.3, 26.5], "axis_of_b_in_HSE06": "-0.15 0.71 0.69"}, {"nucleus": "¹⁷⁷Hf", "count": 1, "place_Å": "0.20 1.35 -1.16", "from_the_nearest_atom_with_the_most_spin_Å": 4.1, "neighbours": "5 O at 2.09 to 2.20 Å and 1 C at 2.11 Å", "spin_on_each_atom": {"HSE06": 0.149, "DD-PBE0": 0.15, "r²SCAN": 0.149, "PBEsol": 0.153}, "spin_in_its_sphere_in_HSE06": {"s": 0.001, "p": 0.003, "d": 0.066}, "isotropic_a_MHz": {"HSE06": 19.3, "DD-PBE0": 20.7, "r²SCAN": 22.9, "PBEsol": 36.8}, "axial_b_MHz": {"HSE06": 4.3, "DD-PBE0": 4.38, "r²SCAN": 3.9, "PBEsol": 4.73}, "principal_values_in_HSE06_MHz": [27.9, 17.4, 12.6], "axis_of_b_in_HSE06": "0.84 0.50 -0.21"}, {"nucleus": "¹⁷⁷Hf", "count": 1, "place_Å": "-0.29 -0.89 1.55", "from_the_nearest_atom_with_the_most_spin_Å": 3.43, "neighbours": "5 O at 2.06 to 2.30 Å and 1 C at 2.09 Å", "spin_on_each_atom": {"HSE06": 0.15, "DD-PBE0": 0.15, "r²SCAN": 0.146, "PBEsol": 0.146}, "spin_in_its_sphere_in_HSE06": {"s": 0.001, "p": 0.003, "d": 0.071}, "isotropic_a_MHz": {"HSE06": 15.7, "DD-PBE0": 16.4, "r²SCAN": 18.2, "PBEsol": 27.1}, "axial_b_MHz": {"HSE06": 5.64, "DD-PBE0": 5.71, "r²SCAN": 5.24, "PBEsol": 5.84}, "principal_values_in_HSE06_MHz": [27.0, 12.2, 7.94], "axis_of_b_in_HSE06": "0.43 -0.28 0.86"}, {"nucleus": "¹⁷⁷Hf", "count": 1, "place_Å": "-3.19 -3.46 1.91", "from_the_nearest_atom_with_the_most_spin_Å": 3.37, "neighbours": "7 O at 2.05 to 2.26 Å", "spin_on_each_atom": {"HSE06": 0.006, "DD-PBE0": 0.006, "r²SCAN": 0.006, "PBEsol": 0.007}, "spin_in_its_sphere_in_HSE06": {"s": 0.001, "d": 0.005}, "isotropic_a_MHz": {"HSE06": 19.3, "DD-PBE0": 19.6, "r²SCAN": 19.2, "PBEsol": 21.1}, "axial_b_MHz": {"HSE06": 0.44, "DD-PBE0": 0.45, "r²SCAN": 0.43, "PBEsol": 0.45}, "principal_values_in_HSE06_MHz": [20.2, 19.2, 18.6], "axis_of_b_in_HSE06": "0.22 0.91 -0.36"}, {"nucleus": "¹⁷O", "count": 1, "place_Å": "-0.69 0.51 -2.91", "from_the_nearest_atom_with_the_most_spin_Å": 3.61, "neighbours": "3 Hf at 2.05 to 2.14 Å", "spin_on_each_atom": {"HSE06": 0.041, "DD-PBE0": 0.041, "r²SCAN": 0.04, "PBEsol": 0.039}, "spin_in_its_sphere_in_HSE06": {"s": 0.001, "p": 0.012}, "isotropic_a_MHz": {"HSE06": -10.9, "DD-PBE0": -10.9, "r²SCAN": -12.6, "PBEsol": -9.98}, "core's_part_of_a_in_HSE06_MHz": 1.93, "axial_b_MHz": {"HSE06": -2.7, "DD-PBE0": -2.71, "r²SCAN": -2.96, "PBEsol": -2.36}, "principal_values_in_HSE06_MHz": [-16.3, -8.26, -8.11], "axis_of_b_in_HSE06": "-0.38 -0.61 0.70", "quadrupole_coupling_eQVzz/h_MHz": {"HSE06": 0.84, "DD-PBE0": 0.84, "r²SCAN": 0.85, "PBEsol": 0.77}, "η_in_HSE06": 0.55}, {"nucleus": "¹⁷O", "count": 1, "place_Å": "-4.37 -2.43 0.28", "from_the_nearest_atom_with_the_most_spin_Å": 2.1, "neighbours": "4 Hf at 2.10 to 2.26 Å", "spin_on_each_atom": {"HSE06": 0.012, "DD-PBE0": 0.012, "r²SCAN": 0.013, "PBEsol": 0.012}, "spin_in_its_sphere_in_HSE06": {"s": 0.001, "p": 0.006}, "isotropic_a_MHz": {"HSE06": -7.88, "DD-PBE0": -7.89, "r²SCAN": -9.04, "PBEsol": -7.63}, "core's_part_of_a_in_HSE06_MHz": 0.95, "axial_b_MHz": {"HSE06": -1.64, "DD-PBE0": -1.65, "r²SCAN": -1.78, "PBEsol": -1.62}, "principal_values_in_HSE06_MHz": [-11.2, -6.35, -6.15], "axis_of_b_in_HSE06": "-0.39 -0.30 0.87", "quadrupole_coupling_eQVzz/h_MHz": {"HSE06": -0.78, "DD-PBE0": -0.78, "r²SCAN": -0.79, "PBEsol": -0.78}, "η_in_HSE06": 0.88}], "agreement_between_methods": {"about": "Each is against HSE06. The overlap is 1 − Σ|s − s′|/Σ(|s| + |s′|) over all atoms, and is 1 where their spins are the same. The counts and the mean are over the shells above that have a principal value of 5 MHz or more in HSE06, and the mean is of the changes' sizes, in the principal value whose axis lies nearest to that of HSE06's largest. DD-PBE0 has nearly HSE06's share of exact exchange in this host, so their agreement is little test.", "DD-PBE0": {"overlap_of_the_atoms'_spins": 1.0, "shells_with_the_same_sign_of_a": "8 of 8", "same_strongest_shell": true, "mean_change_in_the_largest_principal_value_percent": 2}, "r²SCAN": {"overlap_of_the_atoms'_spins": 0.99, "shells_with_the_same_sign_of_a": "8 of 8", "same_strongest_shell": true, "mean_change_in_the_largest_principal_value_percent": 10}, "PBEsol": {"overlap_of_the_atoms'_spins": 0.96, "shells_with_the_same_sign_of_a": "8 of 8", "same_strongest_shell": true, "mean_change_in_the_largest_principal_value_percent": 18}}, "host_crystal": {"space_group": "P2_1/c", "primitive_cell_Å": ["5.1136 0.0000 -0.0068", "0.0000 5.1816 0.0000", "-0.8647 0.0000 5.2237"], "supercell_matrix": [[-1, 2, -1], [1, 2, 1], [2, -1, -1]], "nearest_image_Å": 12.4}, "run_times": ["a rough start in PBEsol or PBEsol+U, an HSE06 relaxation, and the couplings in HSE06 and then in the three other methods, in VASP (143 atoms): 6,668 s on 16 vCPUs (AMD EPYC)."]}